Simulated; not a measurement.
{"formula": "Rb6HgBr8", "space_group": "R-3", "property": "electric field gradients and quadrupole couplings", "method": {"name": "r²SCAN+rVV10", "program": "dft", "known_error": "These runs use's own PAW data, which differ from the ground state's."}, "notes": ["The gradients are for atoms at rest. Vzz is the tensor's principal value of largest size. A coupling is the size of eQVzz/h, for the isotope's tabulated quadrupole moment Q (Stone, IAEA, INDC(NDS)-0833, 2021). A site's number counts its element's sites in the structure's order.", "Spin–orbit coupling is left out, which can move the gradients at and beside Hg. In our tests it moved some heavy elements' by next to nothing, and Bi's in Bi₂Se₃ by over half.", "We haven't compared a gradient at Hg with measurement, so the known error doesn't cover it.", "The remaining notes are on the crystal's structure and ground state.", "The gap of a halide in r²SCAN+rVV10 is typically 25 to 35% too narrow, by our tests."], "caution": "Some of these results are doubtful; see the notes after them.", "structure": {"cell": {"a": 9.861, "c": 19.678}, "sites": [["Rb", "18f", 0.0181, 0.4044, 0.9201], ["Hg", "3a", 0, 0, 0], ["Br", "6c", 0, 0, 0.3449], ["Br", "18f", 0.0088, 0.242, 0.083]], "relaxed_in": "r²SCAN+rVV10", "starting_structure": "a calculated one from the Alexandria database"}, "values": {"sites": {"Rb": {"Vzz_1e21_V_per_m2": 1.67, "asymmetry": 0.92, "isotope": "87Rb", "quadrupole_coupling_size_MHz": 5.4, "highest_NQR_line_MHz": 3.06}, "Hg": {"Vzz_1e21_V_per_m2": 0.11, "asymmetry": 0.0, "Vzz_axis": "along c", "isotope": "201Hg", "quadrupole_coupling_size_MHz": 1.03, "highest_NQR_line_MHz": 0.515}, "Br1": {"Vzz_1e21_V_per_m2": 1.78, "asymmetry": 0.0, "isotope": "79Br", "quadrupole_coupling_size_MHz": 13.3, "highest_NQR_line_MHz": 6.64}, "Br2": {"Vzz_1e21_V_per_m2": 19.6, "asymmetry": 0.13, "isotope": "79Br", "quadrupole_coupling_size_MHz": 146, "highest_NQR_line_MHz": 73.2}}}, "ground_state": {"method": "r²SCAN+rVV10", "program": "dft", "energy_above_hull_meV_per_atom": 34, "magnetic_order": "none"}, "notes_on_the_results": {"notes": ["Where the asymmetry is near 1, Vzz's sign and axis say little."]}, "run_times": {"this_property": ["r²SCAN+rVV10 single point with electric field gradients (15 atoms, 80 k-points): 23 s on 4 vCPUs (Intel Xeon)."]}}